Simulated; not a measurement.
{"formula": "Pd2AuF8", "space_group": "C2/m", "property": "a calculation that gave no result", "of": {"calculation": "magnetocrystalline anisotropy", "settings": {"functional": "r2SCAN", "self-consistent": false}}, "method": {"name": "magnetocrystalline anisotropy, for the crystal as relaxed in r²SCAN", "program": "dft"}, "notes": ["The remaining notes are on the crystal's structure and ground state.", "r²SCAN can choose the wrong magnetic order, or give one to a crystal that really has none."], "caution": "The crystal's structure or ground state is in some doubt; see the notes after the results.", "structure": {"cell": {"a": 10.446, "b": 6.773, "c": 4.449, "beta": 91.24}, "sites": [["Pd", "4i", 0.3914, 0, 0.7518], ["Au", "2a", 0, 0, 0], ["F", "4i", 0.2101, 0, 0.7598], ["F", "4i", 0.4136, 0, 0.2528], ["F", "8j", 0.1055, 0.2085, 0.252]], "relaxed_in": "r²SCAN", "starting_structure": "a calculated one from the Alexandria database"}, "ground_state": {"method": "r²SCAN", "program": "dft", "energy_above_hull_meV_per_atom": 98, "magnetic_order": "antiferromagnetic"}, "notes_on_the_results": {"notes": ["The anisotropy is not settled, since second variation couldn't be solved, and self-consistent runs alone aren't made for an order of so low a symmetry. The finest k-mesh has 60 points, with a smearing of 0.05 eV.", "The remaining notes are on the crystal's structure and ground state.", "In its magnetic order, a distortion strains the crystal by up to 0.4% and shifts atoms by up to 0.02 Å, which is averaged out in the structure that is given.", "Without a U, the gap in r²SCAN of a compound with moments on an open d shell can be several times too narrow."]}, "run_times": {"this_calculation": ["r²SCAN single point with force-theorem magnetic anisotropy, stopped by an error (22 atoms, 60 k-points, spin-polarised): 67 s on 16 vCPUs (AMD EPYC).", "r²SCAN single point (22 atoms, 60 k-points, spin-polarised): 29 s on 16 vCPUs (AMD EPYC).", "pymatgen, Ewald sums of magnetic dipoles: 1 s on 4 vCPUs (AMD EPYC).", "Together these used 26 vCPU-minutes."]}}